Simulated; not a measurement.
{"material": "amorphous SiO₂/largely crystalline HfO₂ with an oxide layer of 75% La and 25% Dy", "family": "dipole layers between amorphous silica and largely crystalline hafnia", "design": {"dopant": "La", "codopant": "Dy", "share": 25}, "added_cations_1e14_per_cm2": {"Dy": 1.81, "La": 5.44}, "method": "Learned potentials made this structure. NEP89 quenched the two films, and PET-MAD relaxed them, and then, with every mass set to 25 u, melted the middle of the stack at 5000 K, held it at 3200 K for 4.5 ps, cooled it to 1400 K in 9 ps and then to 100 K, and relaxed it. r²SCAN in our DFT code at 500 eV (PAW, Γ point, dipole correction) then relaxed it for up to 12 steps, towards 0.12 eV/Å. Atoms tagged 0 stayed where the potentials put them, and those tagged 2 moved as one body. The undoped stacks' and crystalline oxides' values were calculated beforehand in our DFT code, with the same PAW files. A threshold shift is the vacuum step of a blank, which is the same stack with a layer of HfO₂, less this stack's. The learned potential is poor for open 4f shells, so it melted Y in place of Dy, and only the DFT relaxation tells the two apart. There Dy is trivalent, with its 4f electrons held in the core, so their levels are left out of the gap.", "check_against_measurements": "This method missed its check: for six elements, differences between mean shifts were 0.32 V off, where 0.25 was allowed and predicting no change gives 0.44. That supports a large change's direction, and not its size. The other quantities are unchecked. Measured with Dy alone, in other stacks: about −0.25 V from a 1 nm cap, of which an unknown share reached the interface (Van Elshocht et al., Journal of Vacuum Science and Technology B 27, 209, 2009).", "limits": "There is no silicon channel, gate metal or fixed charge, and the layer was put at the interface by hand. The potentials have no explicit long-range electrostatics. PET-MAD's energies favour large dipoles more than r²SCAN's do, so it probably exaggerates differences between layers. The slab's free faces can set its gap. The melt's height is fixed by an assumed volume for each oxide, which the added thickness mostly repeats.", "note": "This is one small glass. Its step scatters from glass to glass by 0.6 to 1.2 V, depending on the layer, so only the mean of many is a prediction. A state's shares are as our DFT code divides it among the atoms, and another division would give other shares.", "caution": "Some of these results are doubtful; see the notes after them.", "zero_of_the_shifts": "The blank only adds HfO₂ to HfO₂, which should shift nothing, yet its vacuum step lies 0.26 ± 0.05 V from that of the stack with no layer, for an unknown cause. So the zero of these shifts is unsure by about that much, and those from the blank were mostly more negative than the measured ones.", "threshold_shift_of_all_cells_V": {"mean": -0.62, "standard_error": 0.06, "cells": 127, "mean_from_the_stack_with_no_layer": -0.359}, "r2SCAN": {"vacuum_step_hafnia_less_silica_eV": -0.914, "slab_gap_eV": 4.097, "highest_filled_state_shares": {"O": 0.94, "Si": 0.0, "Hf": 0.02, "La": 0.03, "Dy": 0.01}, "lowest_empty_state_shares": {"O": 0.39, "Si": 0.0, "Hf": 0.6, "La": 0.01, "Dy": 0.0}, "threshold_shift_V": -0.916, "largest_force_left_eV_per_angstrom": 0.099, "dopants": {"Dy": {"effective_coordination_number": 4.55, "oxygen_bond_angstrom": 2.215, "share_of_its_oxygens_on_Si": 0.56, "share_of_its_oxygens_on_Hf": 0.44}, "La": {"effective_coordination_number": 4.8, "oxygen_bond_angstrom": 2.397, "share_of_its_oxygens_on_Si": 0.54, "share_of_its_oxygens_on_Hf": 0.46}}, "Si_O_Si_bridges": 40, "oxygens_on_one_Si": 16, "O_O_bonds": 0}, "structure_from_the_learned_potentials": {"cell_angstrom": [10.5, 10.5, 29.0], "elements": "O O Si O O Si O O O O Si Si O Si O O Si Si Si O Si O O O Si Si O O O O Si Si O O O O Si O O O O O Si O Si Si O Si O O O O Si O O O O O O O O Si O Si Si Si O O Si O O O O O Hf O O O O O O Hf Hf Hf Hf O Hf Hf O O O O O O O Hf O Hf O O O O O O Hf O Hf Hf O O Hf O Hf O O O O O Hf Hf Hf O O Hf O O O Hf O O O Hf Hf O O Hf O O O O Hf Hf O O O La Dy O La O O O O La O La Dy O O O O La O La", "tags": "10011100110111100111001010010100011010000001010000110001011001111111010121122121211112211111222221211221122211222122111111112222111221221211222211111111111111111111", "positions_angstrom": [[0.765, 5.692, 11.382], [4.109, 6.675, 7.154], [1.584, 4.051, 7.678], [8.155, 10.361, 15.899], [6.202, 3.291, 10.02], [1.369, 4.291, 10.764], [2.352, 7.379, 5.401], [8.678, 5.124, 7.295], [4.176, 1.437, 10.075], [8.868, 3.421, 9.399], [1.629, 8.667, 6.122], [4.185, 4.268, 12.108], [1.373, 3.275, 13.986], [1.642, 9.248, 9.189], [8.208, 9.433, 12.185], [1.655, 8.47, 7.748], [7.398, 9.168, 8.211], [6.574, 0.196, 15.863], [7.921, 0.032, 11.06], [2.76, 3.907, 11.476], [3.836, 0.393, 5.979], [2.869, 3.189, 7.21], [7.207, 6.624, 16.017], [0.127, 3.354, 7.513], [2.341, 4.51, 14.363], [7.943, 5.652, 5.931], [7.91, 9.407, 5.111], [0.506, 8.637, 10.092], [6.96, 10.434, 7.29], [3.304, 9.388, 9.684], [5.672, 6.67, 7.574], [6.789, 10.482, 5.67], [5.194, 10.15, 5.429], [1.708, 0.437, 8.958], [6.069, 0.563, 14.368], [5.534, 3.272, 6.336], [1.436, 6.753, 12.554], [0.074, 8.82, 5.634], [6.182, 8.06, 8.27], [6.534, 6.389, 6.243], [7.602, 4.289, 5.058], [2.514, 9.981, 5.728], [3.943, 3.288, 5.98], [6.455, 0.796, 11.162], [9.007, 8.393, 5.836], [6.942, 6.275, 14.406], [3.984, 0.674, 7.585], [2.973, 6.073, 6.148], [8.116, 2.613, 6.961], [3.692, 1.853, 5.226], [0.378, 3.045, 11.036], [1.725, 4.455, 9.228], [9.042, 3.619, 7.809], [3.614, 4.779, 5.326], [7.008, 1.477, 5.025], [7.567, 5.817, 10.529], [8.846, 6.849, 5.284], [2.896, 7.225, 12.183], [8.525, 3.37, 12.111], [8.65, 8.45, 7.435], [5.913, 5.393, 8.542], [3.359, 0.445, 9.061], [9.051, 1.145, 10.782], [9.262, 2.765, 10.846], [5.504, 2.062, 10.8], [6.296, 4.972, 10.085], [0.264, 7.817, 12.79], [5.073, 5.258, 11.207], [7.038, 2.917, 5.795], [7.83, 9.55, 9.707], [1.665, 5.462, 6.9], [4.979, 2.785, 12.224], [0.481, 6.017, 23.968], [3.819, 7.937, 18.17], [0.06, 3.736, 19.016], [8.121, 7.758, 21.96], [5.401, 0.762, 22.155], [5.754, 7.213, 13.86], [8.166, 2.506, 23.914], [6.477, 0.196, 19.147], [0.476, 2.517, 23.973], [8.408, 6.196, 17.485], [2.729, 7.931, 19.783], [2.577, 2.661, 16.839], [3.223, 4.183, 19.769], [0.474, 9.519, 23.975], [6.873, 4.257, 23.541], [1.484, 6.337, 16.95], [9.239, 9.698, 20.319], [3.51, 1.0, 18.07], [8.379, 6.621, 13.671], [8.744, 4.23, 18.102], [8.121, 4.255, 21.956], [8.165, 9.503, 23.92], [5.4, 4.262, 22.151], [1.623, 7.768, 23.546], [0.151, 0.765, 22.157], [2.664, 0.791, 19.922], [2.871, 7.774, 21.959], [2.25, 7.599, 15.767], [6.896, 2.704, 19.568], [8.121, 0.754, 21.961], [5.4, 7.766, 22.153], [9.401, 2.599, 20.311], [5.419, 1.876, 18.519], [0.148, 7.767, 22.159], [4.285, 2.513, 22.44], [6.872, 7.758, 23.544], [8.546, 8.042, 18.169], [0.529, 2.83, 17.275], [1.621, 0.767, 23.549], [8.17, 6.002, 23.914], [9.536, 2.512, 22.443], [4.226, 2.371, 20.329], [5.724, 2.511, 23.968], [2.917, 9.519, 23.919], [1.665, 1.008, 16.033], [3.99, 9.543, 20.313], [7.771, 4.506, 19.907], [10.207, 9.152, 18.531], [9.979, 1.116, 16.203], [1.485, 9.755, 19.56], [3.672, 2.374, 15.218], [8.259, 0.902, 19.817], [2.872, 4.265, 21.955], [2.922, 6.017, 23.91], [2.919, 2.52, 23.917], [9.538, 6.011, 22.442], [8.95, 2.573, 15.36], [6.216, 1.675, 16.658], [3.8, 6.067, 20.273], [9.534, 9.514, 22.446], [6.87, 0.757, 23.546], [9.575, 5.427, 20.142], [5.728, 6.011, 23.965], [4.289, 6.014, 22.437], [10.121, 6.109, 16.383], [0.15, 4.262, 22.157], [6.891, 6.003, 18.988], [4.146, 3.54, 18.049], [1.626, 4.265, 23.544], [4.284, 9.515, 22.444], [5.723, 9.51, 23.972], [2.871, 0.771, 21.962], [2.429, 4.659, 15.992], [9.48, 8.757, 14.585], [1.853, 1.124, 13.862], [0.11, 9.443, 16.623], [3.188, 9.517, 16.288], [1.427, 5.764, 13.868], [1.73, 4.92, 18.633], [10.41, 0.355, 14.256], [6.796, 4.64, 14.363], [9.383, 4.234, 14.041], [5.663, 9.556, 16.608], [4.557, 8.656, 12.691], [5.713, 2.709, 14.606], [1.06, 7.493, 18.612], [1.71, 2.608, 19.77], [3.22, 9.92, 13.916], [3.851, 4.613, 13.664], [9.153, 7.467, 11.04], [9.445, 0.675, 18.218], [6.058, 8.406, 18.712]]}, "structure_after_r2SCAN": {"cell_angstrom": [10.5, 10.5, 29.0], "elements": "O O Si O O Si O O O O Si Si O Si O O Si Si Si O Si O O O Si Si O O O O Si Si O O O O Si O O O O O Si O Si Si O Si O O O O Si O O O O O O O O Si O Si Si Si O O Si O O O O O Hf O O O O O O Hf Hf Hf Hf O Hf Hf O O O O O O O Hf O Hf O O O O O O Hf O Hf Hf O O Hf O Hf O O O O O Hf Hf Hf O O Hf O O O Hf O O O Hf Hf O O Hf O O O O Hf Hf O O O La Dy O La O O O O La O La Dy O O O O La O La", "tags": "10011100110111100111001010010100011010000001010000110001011001111111010121122121211112211111222221211221122211222122111111112222111221221211222211111111111111111111", "positions_angstrom": [[0.726, 5.688, 11.372], [4.109, 6.675, 7.154], [1.584, 4.051, 7.678], [8.216, 10.501, 15.814], [6.212, 3.276, 9.971], [1.346, 4.293, 10.757], [2.352, 7.379, 5.401], [8.678, 5.124, 7.295], [4.16, 1.442, 10.066], [8.861, 3.444, 9.388], [1.629, 8.667, 6.122], [4.182, 4.291, 12.052], [1.401, 3.342, 13.928], [1.636, 9.252, 9.189], [8.214, 9.475, 12.179], [1.655, 8.47, 7.748], [7.398, 9.168, 8.211], [6.641, 0.346, 15.741], [7.914, 0.047, 11.041], [2.746, 3.92, 11.456], [3.836, 0.393, 5.979], [2.869, 3.189, 7.21], [7.287, 6.823, 15.76], [0.127, 3.354, 7.513], [2.381, 4.564, 14.301], [7.943, 5.652, 5.931], [7.91, 9.407, 5.111], [0.506, 8.654, 10.092], [6.96, 10.434, 7.29], [3.308, 9.39, 9.689], [5.672, 6.67, 7.574], [6.789, 10.482, 5.67], [5.194, 10.15, 5.429], [1.711, 0.438, 8.951], [6.172, 0.727, 14.244], [5.534, 3.272, 6.336], [1.449, 6.787, 12.482], [0.074, 8.82, 5.634], [6.182, 8.06, 8.27], [6.534, 6.389, 6.243], [7.602, 4.289, 5.058], [2.514, 9.981, 5.728], [3.943, 3.288, 5.98], [6.437, 0.792, 11.119], [9.007, 8.393, 5.836], [6.988, 6.388, 14.175], [3.984, 0.674, 7.585], [2.973, 6.073, 6.148], [8.116, 2.613, 6.961], [3.692, 1.853, 5.226], [0.358, 3.045, 11.032], [1.707, 4.467, 9.223], [9.042, 3.619, 7.809], [3.614, 4.779, 5.326], [7.008, 1.477, 5.025], [7.577, 5.797, 10.501], [8.846, 6.849, 5.284], [2.893, 7.218, 12.018], [8.475, 3.356, 12.064], [8.65, 8.45, 7.435], [5.913, 5.393, 8.542], [3.355, 0.443, 9.057], [9.032, 1.15, 10.7], [9.244, 2.761, 10.821], [5.502, 2.071, 10.771], [6.308, 4.954, 10.064], [0.312, 7.871, 12.748], [5.068, 5.259, 11.14], [7.038, 2.917, 5.795], [7.808, 9.535, 9.71], [1.665, 5.462, 6.9], [4.973, 2.808, 12.175], [0.54, 6.143, 23.824], [3.912, 8.066, 18.046], [0.14, 3.851, 18.883], [8.18, 7.884, 21.815], [5.459, 0.889, 22.01], [5.812, 7.303, 13.575], [8.224, 2.632, 23.77], [6.553, 0.331, 19.024], [0.534, 2.643, 23.829], [8.424, 6.318, 17.262], [2.803, 8.051, 19.636], [2.64, 2.718, 16.733], [3.293, 4.308, 19.616], [0.532, 9.646, 23.83], [6.932, 4.384, 23.397], [1.513, 6.432, 16.809], [9.29, 9.807, 20.176], [3.588, 1.099, 17.935], [8.43, 6.683, 13.423], [8.843, 4.396, 17.962], [8.18, 4.381, 21.812], [8.224, 9.629, 23.776], [5.459, 4.389, 22.007], [1.682, 7.894, 23.401], [0.209, 0.891, 22.013], [2.731, 0.899, 19.782], [2.93, 7.9, 21.814], [2.338, 7.672, 15.66], [6.986, 2.852, 19.401], [8.18, 0.88, 21.817], [5.459, 7.892, 22.009], [9.47, 2.73, 20.168], [5.498, 2.003, 18.406], [0.207, 7.893, 22.014], [4.344, 2.639, 22.296], [6.93, 7.884, 23.4], [8.616, 8.128, 17.992], [0.598, 2.926, 17.156], [1.68, 0.894, 23.404], [8.229, 6.128, 23.77], [9.595, 2.638, 22.299], [4.3, 2.485, 20.19], [5.783, 2.637, 23.824], [2.975, 9.645, 23.775], [1.729, 1.073, 15.905], [4.051, 9.67, 20.175], [7.856, 4.657, 19.751], [10.268, 9.25, 18.398], [10.038, 1.227, 16.084], [1.55, 9.875, 19.407], [3.705, 2.462, 15.096], [8.339, 1.028, 19.68], [2.93, 4.392, 21.811], [2.98, 6.144, 23.765], [2.978, 2.647, 23.773], [9.597, 6.138, 22.298], [8.987, 2.692, 15.288], [6.271, 1.816, 16.538], [3.87, 6.192, 20.133], [9.593, 9.64, 22.302], [6.929, 0.884, 23.402], [9.642, 5.563, 20.037], [5.786, 6.137, 23.821], [4.347, 6.14, 22.293], [10.156, 6.247, 16.195], [0.209, 4.388, 22.013], [6.946, 6.119, 18.79], [4.213, 3.655, 17.911], [1.685, 4.391, 23.399], [4.343, 9.641, 22.3], [5.782, 9.637, 23.828], [2.93, 0.898, 21.818], [2.466, 4.735, 15.92], [9.488, 8.87, 14.494], [1.896, 1.194, 13.733], [0.163, 9.536, 16.492], [3.263, 9.611, 16.141], [1.486, 5.831, 13.811], [1.784, 5.057, 18.524], [10.45, 0.465, 14.14], [6.84, 4.761, 14.224], [9.434, 4.296, 13.922], [5.731, 9.705, 16.485], [4.521, 8.719, 12.426], [5.754, 2.836, 14.517], [1.134, 7.605, 18.471], [1.791, 2.724, 19.622], [3.284, 10.01, 13.748], [3.89, 4.675, 13.602], [9.119, 7.462, 11.075], [9.527, 0.782, 18.098], [6.134, 8.541, 18.576]]}, "notes_on_the_results": {"known_limit": "Where our DFT code holds a lanthanide's 4f shell in the core, it uses pslibrary's PAW files with an added f projector. That projector was set by agreement with VASP, so a repeat in VASP isn't wholly independent. "}, "run_times": ["melt and quench of 2 cells with the learned potential PET-MAD, 64 runs (164 atoms): 2,838 to 6,521 s each on 4 vCPUs (AMD EPYC, Intel Xeon).", "r²SCAN relaxation in our DFT code, 127 runs (164 atoms): 148 to 838 s each on 16 vCPUs (AMD EPYC, Intel Xeon).", "HSE06 single point in our DFT code, 4 runs (164 atoms): 502 to 893 s each on 16 vCPUs (AMD EPYC, Intel Xeon)."]}